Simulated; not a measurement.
{"material": "amorphous Hf₀.₉Sm₀.₁O₁.₉₅ on 4H-SiC", "family": "amorphous insulators on GaN and silicon carbide", "design": {"channel": "4H-SiC", "host": "Hf", "guest": "Sm", "share": 0.1, "nitrogen": 0}, "what": "one cell of amorphous Hf₀.₉Sm₀.₁O₁.₉₅", "formula": "Hf32Sm4O70", "method": "Quenched from the melt with the learned potential PET-MAD, which also gave the vibrations, and relaxed with its cell in r²SCAN (our DFT code). The gap with vibrations is from one snapshot, so its difference from the gap at rest is noisy. A gap is at Γ. It passes over one filled level for every 20 anions, and up to as many empty ones that are spread over fewer than ten atoms. The optical permittivity is from r²SCAN in VASP.", "check_against_measurements": {"summary": "Barriers for holes were compared with 18 photoemission values from three groups, mostly of simple oxides on GaN. A change of insulator within one group's values was 0.63 eV off, against 1.03 eV for predicting no change, but among the metal oxides alone it was hardly better than predicting no change. Barriers for electrons failed the same check (1.6 eV off, no better than no change), and oxynitrides, the interface's own dipole and the other properties are unchecked.", "properties": {"barrier for holes": {"bar": "missed, with an error in a change of 0.63 eV, where 0.5 was allowed and predicting no change gives 1.03", "least_change_taken_as_resolved": "0.65 eV"}}, "failed": {"barrier for electrons": "an error in a change of 1.63 eV, against a bar of 0.50 and 1.60 for predicting no change"}}, "known_limit": "Against 12 measured cases on GaN and SiC, ten of this method's conduction edges were within about 0.8 eV, as often high as low. MgO's was about 3 eV too low, and that of an oxide of Al and Ti 1.5 eV too high. So a change in the barrier for electrons between insulators was no better than predicting none. Where our DFT code holds a lanthanide's 4f shell in the core, it uses pslibrary's PAW files with an added f projector. That projector was set by agreement with VASP, so a repeat in VASP isn't wholly independent.", "caveats": ["The learned potential treated Sm as Y. DFT has Sm with its 4f shell in the core, so the edges leave out any 4f levels.", "By our own rule, a cell is partly crystallised if its cations' strongest Bragg peak is over half a perfect crystal's. Glassy ones have 0.15 to 0.4 of it, and some lie between.", "The hybrid's gaps of these glasses can miss those of real films by about 2 eV either way. Silica's is 9.9 eV against a measured 8.9 (Afanas'ev and Stesmans, 2000), and MgO's barriers on GaN are 2.3 eV for holes and 0.1 for electrons, against a measured 1.2 and 2.8 (Supardan and colleagues, 2019)."], "quench_ps": 13.8, "partly_crystallised": false, "density_g_cm3": 8.643, "optical_permittivity_zz": 4.05, "gap_ev": {"r2scan": 4.524, "hse06": 5.603, "dielectric_dependent_pbe0": 6.336, "dielectric_dependent_pbe0_with_vibrations": 5.99}, "cations": {"Hf": {"anions_around": 6.25, "median_bond_angstrom": 2.102}, "Sm": {"anions_around": 7.5, "median_bond_angstrom": 2.36}}, "largest_force_left_ev_angstrom": 0.052, "structure_from_learned_potential": {"lattice_angstrom": [[11.276, 0.0, 0.0], [0.0, 11.276, 0.0], [0.0, 0.0, 11.276]], "sites_fractional": [["O", 0.4064, 0.9558, 0.9683], ["O", 0.7146, 0.1956, 0.5962], ["O", 0.9945, 0.7907, 0.5813], ["O", 0.9352, 0.7583, 0.1553], ["O", 0.4522, 0.4743, 0.6396], ["O", 0.6207, 0.069, 0.4339], ["Hf", 0.8756, 0.5177, 0.8425], ["Hf", 0.876, 0.6598, 0.5605], ["Hf", 0.9906, 0.2149, 0.3144], ["Hf", 0.117, 0.5335, 0.9824], ["Hf", 0.9558, 0.6141, 0.2478], ["Hf", 0.2158, 0.473, 0.2564], ["Hf", 0.1209, 0.4564, 0.5257], ["O", 0.5567, 0.5502, 0.3294], ["O", 0.047, 0.2629, 0.1611], ["O", 0.0652, 0.5031, 0.1603], ["Hf", 0.0349, 0.9281, 0.4723], ["O", 0.8669, 0.3716, 0.9422], ["O", 0.796, 0.5532, 0.1883], ["Hf", 0.2764, 0.7332, 0.1145], ["O", 0.3824, 0.0789, 0.3476], ["O", 0.7, 0.6714, 0.5588], ["Sm", 0.7175, 0.4111, 0.0791], ["Hf", 0.5298, 0.8808, 0.0682], ["O", 0.2746, 0.1235, 0.1557], ["O", 0.6652, 0.9125, 0.6929], ["O", 0.8446, 0.6497, 0.3823], ["O", 0.3658, 0.538, 0.8646], ["O", 0.1555, 0.8565, 0.1815], ["Sm", 0.2749, 0.9581, 0.7996], ["Sm", 0.5418, 0.6305, 0.9145], ["Hf", 0.017, 0.0947, 0.7294], ["O", 0.7302, 0.578, 0.9431], ["Hf", 0.2292, 0.264, 0.7884], ["O", 0.1917, 0.3673, 0.6514], ["O", 0.6384, 0.2339, 0.2334], ["O", 0.85, 0.0711, 0.8233], ["O", 0.5727, 0.0091, 0.1976], ["Hf", 0.2444, 0.9867, 0.2643], ["O", 0.0762, 0.9401, 0.7893], ["O", 0.8716, 0.8213, 0.8937], ["O", 0.9391, 0.485, 0.5627], ["O", 0.4341, 0.7302, 0.038], ["Hf", 0.3387, 0.6214, 0.709], ["O", 0.4093, 0.6768, 0.5222], ["O", 0.9202, 0.2657, 0.705], ["O", 0.4789, 0.3143, 0.3701], ["Hf", 0.9616, 0.9402, 0.1795], ["O", 0.2907, 0.4789, 0.4267], ["O", 0.6234, 0.0237, 0.9721], ["Hf", 0.7924, 0.2405, 0.8432], ["O", 0.207, 0.869, 0.4298], ["O", 0.2766, 0.5414, 0.0858], ["Hf", 0.4296, 0.2121, 0.2249], ["O", 0.943, 0.6072, 0.9852], ["O", 0.4891, 0.2206, 0.583], ["O", 0.8692, 0.1018, 0.2322], ["O", 0.098, 0.3537, 0.3773], ["O", 0.0881, 0.6008, 0.381], ["O", 0.6433, 0.8003, 0.9406], ["Hf", 0.5643, 0.7765, 0.5898], ["O", 0.1901, 0.6114, 0.5924], ["O", 0.2836, 0.1335, 0.9143], ["O", 0.6422, 0.3989, 0.5209], ["O", 0.8056, 0.9359, 0.085], ["O", 0.5969, 0.799, 0.3971], ["Hf", 0.6791, 0.6674, 0.3109], ["Hf", 0.7204, 0.0944, 0.1317], ["Hf", 0.4717, 0.123, 0.9087], ["Hf", 0.5085, 0.9493, 0.3602], ["O", 0.4687, 0.2374, 0.0508], ["O", 0.6593, 0.75, 0.1576], ["Hf", 0.7407, 0.9317, 0.8565], ["Sm", 0.0448, 0.7524, 0.8001], ["O", 0.4783, 0.9305, 0.5421], ["Hf", 0.5538, 0.3351, 0.6931], ["O", 0.5418, 0.4682, 0.0286], ["Hf", 0.4703, 0.472, 0.4577], ["O", 0.4458, 0.0418, 0.7489], ["O", 0.4962, 0.7068, 0.7381], ["O", 0.0578, 0.5293, 0.8148], ["Hf", 0.8223, 0.3401, 0.5817], ["O", 0.0888, 0.0609, 0.3289], ["O", 0.4147, 0.3038, 0.827], ["Hf", 0.1389, 0.1769, 0.0349], ["O", 0.1611, 0.7066, 0.9771], ["O", 0.7351, 0.2226, 0.0159], ["O", 0.8705, 0.6572, 0.734], ["O", 0.7321, 0.3987, 0.7441], ["O", 0.0537, 0.0318, 0.0598], ["O", 0.9809, 0.0684, 0.5569], ["O", 0.6173, 0.1911, 0.8017], ["Hf", 0.2458, 0.6955, 0.4413], ["O", 0.8359, 0.2845, 0.4067], ["O", 0.2838, 0.6475, 0.2737], ["O", 0.2034, 0.3625, 0.9554], ["Hf", 0.5731, 0.0667, 0.625], ["Hf", 0.3808, 0.4019, 0.0002], ["Hf", 0.8016, 0.7266, 0.032], ["O", 0.9276, 0.8867, 0.3499], ["O", 0.07, 0.2051, 0.8674], ["O", 0.2517, 0.7678, 0.7556], ["O", 0.1955, 0.1175, 0.693], ["O", 0.391, 0.8707, 0.2248], ["O", 0.3287, 0.354, 0.1877], ["Hf", 0.6451, 0.243, 0.4151]]}, "structure_after_r2scan": {"lattice_angstrom": [[10.704, 0.134, 0.25], [0.134, 11.682, -0.014], [0.25, -0.014, 11.429]], "sites_fractional": [["O", 0.3811, 0.0132, 0.0395], ["O", 0.6795, 0.1917, 0.601], ["O", 0.0495, 0.7666, 0.5346], ["O", 0.9276, 0.7586, 0.1475], ["O", 0.4459, 0.4551, 0.6479], ["O", 0.5791, 0.0708, 0.441], ["Hf", 0.8756, 0.5283, 0.8341], ["Hf", 0.9059, 0.6493, 0.5327], ["Hf", 0.9994, 0.2119, 0.3028], ["Hf", 0.1349, 0.5482, 0.9729], ["Hf", 0.9459, 0.6202, 0.2397], ["Hf", 0.2194, 0.4927, 0.2543], ["Hf", 0.1271, 0.4364, 0.5183], ["O", 0.5612, 0.539, 0.3341], ["O", 0.9963, 0.2771, 0.1499], ["O", 0.0712, 0.5207, 0.1507], ["Hf", 0.0714, 0.9299, 0.4519], ["O", 0.8541, 0.392, 0.941], ["O", 0.7916, 0.5514, 0.1851], ["Hf", 0.2713, 0.7417, 0.1214], ["O", 0.3695, 0.0804, 0.3105], ["O", 0.7201, 0.6837, 0.5663], ["Sm", 0.7174, 0.3899, 0.0971], ["Hf", 0.5275, 0.8958, 0.0803], ["O", 0.2532, 0.1927, 0.1584], ["O", 0.6635, 0.9118, 0.6731], ["O", 0.825, 0.666, 0.3719], ["O", 0.3384, 0.5397, 0.8717], ["O", 0.1509, 0.8653, 0.1768], ["Sm", 0.2866, 0.933, 0.8483], ["Sm", 0.5272, 0.6469, 0.9242], ["Hf", 0.0222, 0.0728, 0.7382], ["O", 0.7316, 0.6127, 0.9166], ["Hf", 0.28, 0.234, 0.7378], ["O", 0.1811, 0.3307, 0.6351], ["O", 0.6339, 0.224, 0.2381], ["O", 0.8393, 0.0651, 0.8165], ["O", 0.5915, 0.9822, 0.2217], ["Hf", 0.2497, 0.0186, 0.1873], ["O", 0.0821, 0.9371, 0.8256], ["O", 0.856, 0.831, 0.8637], ["O", 0.9356, 0.468, 0.5505], ["O", 0.3991, 0.7907, 0.9997], ["Hf", 0.3372, 0.6075, 0.7076], ["O", 0.4088, 0.6559, 0.5279], ["O", 0.9241, 0.2339, 0.6811], ["O", 0.4697, 0.3044, 0.3943], ["Hf", 0.9685, 0.9347, 0.1808], ["O", 0.2903, 0.4815, 0.4226], ["O", 0.6172, 0.0333, 0.988], ["Hf", 0.8233, 0.2415, 0.8551], ["O", 0.2528, 0.8612, 0.4316], ["O", 0.2987, 0.5626, 0.0901], ["Hf", 0.4216, 0.2331, 0.2343], ["O", 0.95, 0.6321, 0.9595], ["O", 0.4409, 0.2026, 0.6438], ["O", 0.873, 0.087, 0.239], ["O", 0.1051, 0.3472, 0.3638], ["O", 0.0655, 0.5884, 0.3877], ["O", 0.63, 0.8217, 0.9382], ["Hf", 0.5655, 0.7681, 0.586], ["O", 0.1841, 0.5829, 0.6024], ["O", 0.2772, 0.1559, 0.9047], ["O", 0.6423, 0.382, 0.5213], ["O", 0.8148, 0.9338, 0.0783], ["O", 0.5749, 0.7918, 0.3944], ["Hf", 0.6604, 0.6692, 0.2934], ["Hf", 0.726, 0.0842, 0.137], ["Hf", 0.4742, 0.1437, 0.9265], ["Hf", 0.4673, 0.9395, 0.3685], ["O", 0.4832, 0.2531, 0.0629], ["O", 0.6345, 0.7404, 0.1367], ["Hf", 0.7178, 0.9418, 0.8387], ["Sm", 0.0496, 0.7503, 0.7933], ["O", 0.458, 0.9218, 0.5533], ["Hf", 0.5663, 0.323, 0.7043], ["O", 0.5529, 0.4741, 0.016], ["Hf", 0.4726, 0.4677, 0.4682], ["O", 0.4759, 0.0208, 0.7927], ["O", 0.5042, 0.6874, 0.7331], ["O", 0.0703, 0.5159, 0.8176], ["Hf", 0.8292, 0.3293, 0.5793], ["O", 0.1057, 0.0633, 0.3283], ["O", 0.4226, 0.3138, 0.8428], ["Hf", 0.1196, 0.2146, 0.0231], ["O", 0.1652, 0.72, 0.9791], ["O", 0.7716, 0.2079, 0.0262], ["O", 0.9023, 0.6457, 0.705], ["O", 0.746, 0.3912, 0.7367], ["O", 0.0908, 0.0501, 0.0862], ["O", 0.9906, 0.0125, 0.5814], ["O", 0.6311, 0.2123, 0.8316], ["Hf", 0.2278, 0.6926, 0.4585], ["O", 0.8409, 0.2598, 0.4097], ["O", 0.2662, 0.6602, 0.2849], ["O", 0.1962, 0.3746, 0.9911], ["Hf", 0.5522, 0.05, 0.6236], ["Hf", 0.3851, 0.4073, 0.0059], ["Hf", 0.8024, 0.7467, 0.0109], ["O", 0.9492, 0.8805, 0.3448], ["O", 0.0204, 0.1991, 0.8784], ["O", 0.2607, 0.763, 0.7452], ["O", 0.2113, 0.087, 0.6995], ["O", 0.3864, 0.8678, 0.2158], ["O", 0.358, 0.3894, 0.1978], ["Hf", 0.6434, 0.2281, 0.4176]]}, "run_times": ["r²SCAN and HSE06 on the channel's crystal in our DFT code (8 atoms): 8 s on 16 vCPUs (Intel Xeon).", "melt, quench and vibrations of the glass with PET-MAD, 6 runs (106 atoms): 2,158 to 2,263 s each on 4 vCPUs (AMD EPYC).", "r²SCAN relaxation of the glass in our DFT code, 6 runs (106 atoms): 263 to 581 s each on 16 vCPUs (Intel Xeon).", "levels of the glass in our DFT code, once with HSE06 and twice with dielectric-dependent PBE0, 6 runs (106 atoms): 691 to 991 s each on 16 vCPUs (Intel Xeon).", "melt and quench of the insulator on the channel with PET-MAD, 10 runs (286 atoms): 1,383 to 1,623 s each on 16 vCPUs (AMD EPYC).", "r²SCAN relaxation of the stack in our DFT code, 10 runs (382 atoms): 334 to 851 s each on 16 vCPUs (Intel Xeon)."]}